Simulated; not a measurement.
{"material": "amorphous Y₆₅Zr₁₉Hf₁₀Ta₆ oxide", "family": "amorphous high-κ oxides", "design": {"base": "Y", "second": "Hf", "second_percent": 10, "third": "Zr", "third_percent": 19, "fourth": "Ta", "fourth_percent": 6, "nitrogen": 0}, "nominal_atomic_percent": {"Hf": 3.7, "O": 63.03, "Ta": 2.22, "Y": 24.03, "Zr": 7.02}, "method": "One cell of this glass, which learned potentials quenched from the melt and DFT then relaxed. One cell's values scatter about the glass's. Springs kept the hot anions from pairing. So fast a quench leaves more disorder than a real glass has, and the composition may really crystallise or unmix. VASP then calculated the cells in r²SCAN+rVV10 at one k-point, without spin. A cell counts as relaxed if no force is over 0.15 eV/Å. A learned potential proposes how the ions follow a strain or a field, and directions in which it slides are pinned. That can leave one cell's modulus a fifth too high. The moduli are Voigt's averages, an upper bound. Neighbours are counted within 1.32 times the cation's usual distance to its three nearest anions, and their means are over the cations. The mean bond length averages each kind of bond's median. The formation energy is from the elements' crystals and molecules, whose runs had their own cutoff and k-meshes, with no correction. The electrons' responses are plain r²SCAN's. The spectrum is of independent electrons on a finer mesh, with the empty bands raised by HSE06's shift. Tauc's line is fitted where α is 30,000 to 200,000 per cm, and no gap is given where it ends well below the cells' lowest transitions. The index is at 633 nm, from ε∞ in a finite field, with that spectrum's dispersion.", "check_against_measurements": {"summary": "Against measurements on dense films and bulk glasses of oxides and oxynitrides, this method's mean error, and its root-mean-square error in a change, were: density 1% low and 5% (45 cases); Young's modulus 18% low and 21% (29 cases); index 1% high and 3% (34 cases); dielectric constant κ 3% low and 37% (76 cases); Tauc gap 13% low and 23% (31 cases, and 1 with no value). Over amorphous materials of all sorts, they were 1% high and 2% for 50 bond lengths, and 1% high and 13% for 53 coordination numbers. No formation energy or thermal conductivity was compared.", "properties": {"density": {"bar": "met", "least_change_taken_as_resolved": "12%"}, "Young's modulus": {"bar": "missed, with an error in a change of 21% (23% among films), against a bar of 11% and 64% for predicting no change", "least_change_taken_as_resolved": "26%"}, "refractive index": {"bar": "missed, with an error in a change of 4.1% among films, against a bar of 3.5% and 19% for predicting no change", "least_change_taken_as_resolved": "7%"}, "dielectric constant κ": {"bar": "missed, with an error in a change of 37% (45% among films), against a bar of 15% and 90% for predicting no change", "least_change_taken_as_resolved": "57%"}, "Tauc gap": {"bar": "missed, with an error in a change of 23%, against a bar of 9% and 39% for predicting no change", "least_change_taken_as_resolved": "26%"}, "mean bond length": {"bar": "missed, with an error in a change of 2.7% among films, against a bar of 2% and 22% for predicting no change", "least_change_taken_as_resolved": "4%"}, "mean coordination number": {"bar": "missed, with an error in a change of 13% (15% among films), against a bar of 10% and 69% for predicting no change", "least_change_taken_as_resolved": "17%"}}}, "atoms_in_the_cell": {"Hf": 3, "O": 65, "Ta": 3, "Y": 25, "Zr": 7}, "density_g_per_cm3": 5.841, "youngs_modulus_gpa": 120.633, "mean_coordination": 6.421, "mean_bond_length_angstrom": 2.232, "formation_energy_ev_per_atom": -3.73, "static_dielectric_constant": 19.691, "refractive_index": 2.042, "tauc_gap_ev": 5.17, "bulk_modulus_gpa": 111.83, "shear_modulus_gpa": 45.687, "electronic_dielectric_constant": 4.042, "hse06_gap_between_levels_at_gamma_ev": 5.168, "failures": [], "structure_from_the_learned_potential": {"cubic_cell_side_angstrom": 11.239, "positions_angstrom": {"Hf": [[1.982, 1.562, 8.008], [0.919, 7.127, 4.339], [6.56, 2.295, 4.235]], "O": [[9.462, 7.422, 2.577], [10.881, 8.638, 8.415], [8.822, 7.187, 9.657], [8.601, 3.584, 4.543], [3.144, 9.544, 1.286], [8.521, 3.783, 7.596], [8.676, 9.252, 0.683], [11.222, 10.512, 0.506], [10.444, 1.214, 3.548], [2.549, 0.391, 3.308], [1.642, 3.473, 8.914], [1.933, 5.556, 5.153], [9.802, 1.301, 6.526], [1.888, 2.983, 4.118], [1.822, 10.613, 8.294], [0.153, 4.038, 6.724], [9.538, 9.934, 3.1], [4.404, 4.946, 2.937], [3.12, 3.04, 6.868], [2.888, 7.209, 3.329], [6.568, 10.536, 8.121], [2.377, 0.947, 0.69], [0.713, 8.669, 2.772], [8.899, 2.351, 9.756], [8.496, 0.599, 0.835], [9.135, 5.013, 1.433], [6.464, 5.448, 7.967], [1.264, 1.056, 6.191], [10.76, 2.316, 0.607], [4.358, 4.252, 10.153], [5.959, 1.863, 8.739], [10.714, 3.746, 3.041], [1.953, 3.655, 1.515], [0.242, 1.246, 9.074], [3.825, 5.717, 7.695], [6.495, 8.111, 1.766], [4.209, 0.288, 6.874], [10.338, 5.066, 9.87], [4.019, 6.789, 0.669], [2.022, 8.264, 10.054], [4.253, 8.616, 7.012], [0.826, 5.929, 2.554], [4.34, 10.296, 9.962], [3.452, 1.391, 9.332], [9.206, 10.97, 8.936], [4.59, 2.307, 0.912], [5.705, 10.714, 1.263], [4.877, 1.41, 3.663], [6.879, 3.328, 2.503], [7.032, 8.084, 6.852], [1.338, 6.428, 8.166], [4.651, 9.184, 4.23], [7.681, 6.228, 4.153], [7.669, 0.884, 3.194], [10.897, 7.651, 0.376], [7.269, 9.67, 4.141], [1.469, 8.676, 5.5], [5.883, 3.374, 5.836], [6.929, 5.426, 11.19], [1.444, 5.815, 10.917], [9.375, 9.637, 6.247], [10.355, 6.51, 4.922], [5.175, 7.527, 9.347], [7.067, 0.836, 5.761], [5.418, 6.37, 5.62]], "Ta": [[10.411, 9.128, 1.61], [4.982, 0.221, 8.611], [5.378, 7.123, 7.411]], "Y": [[3.375, 6.204, 9.872], [8.201, 7.025, 0.756], [5.501, 4.305, 1.091], [5.856, 10.023, 5.827], [8.741, 8.155, 4.619], [4.963, 3.725, 7.973], [1.973, 7.456, 1.17], [4.994, 8.695, 0.198], [11.219, 4.599, 0.796], [3.211, 1.587, 5.115], [10.94, 10.81, 7.447], [2.128, 8.55, 7.643], [10.579, 3.317, 8.604], [7.366, 4.924, 5.951], [2.835, 2.884, 10.857], [5.166, 7.092, 3.564], [8.912, 2.422, 2.124], [8.068, 5.049, 9.444], [10.874, 2.722, 5.1], [7.962, 1.475, 7.805], [8.51, 8.943, 8.322], [8.961, 0.089, 4.791], [0.957, 1.704, 2.299], [2.081, 10.448, 10.568], [2.67, 9.499, 3.66]], "Zr": [[2.463, 4.723, 3.212], [9.818, 0.797, 10.647], [9.428, 5.347, 3.39], [4.14, 0.637, 1.809], [11.183, 7.027, 9.667], [7.478, 10.291, 2.09], [1.94, 4.821, 7.062]]}}, "structure_relaxed_by_dft": {"cubic_cell_side_angstrom": 11.228, "positions_angstrom": {"Hf": [[1.995, 1.555, 7.996], [0.901, 7.127, 4.348], [6.573, 2.299, 4.224]], "O": [[9.448, 7.412, 2.579], [10.891, 8.642, 8.411], [8.831, 7.171, 9.638], [8.569, 3.541, 4.524], [3.121, 9.524, 1.288], [8.517, 3.775, 7.583], [8.662, 9.234, 0.67], [11.211, 10.499, 0.509], [10.446, 1.199, 3.538], [2.544, 0.405, 3.305], [1.638, 3.473, 8.895], [1.922, 5.567, 5.16], [9.806, 1.3, 6.521], [1.878, 2.993, 4.117], [1.848, 10.607, 8.283], [0.144, 4.043, 6.713], [9.505, 9.92, 3.092], [4.406, 4.941, 2.959], [3.115, 3.045, 6.86], [2.865, 7.196, 3.327], [6.575, 10.52, 8.106], [2.372, 0.952, 0.678], [0.698, 8.657, 2.781], [8.896, 2.347, 9.747], [8.496, 0.585, 0.831], [9.123, 5.017, 1.421], [6.455, 5.43, 7.959], [1.267, 1.064, 6.183], [10.76, 2.323, 0.592], [4.361, 4.247, 10.142], [5.975, 1.86, 8.736], [10.699, 3.732, 3.027], [1.961, 3.675, 1.518], [0.262, 1.231, 9.081], [3.827, 5.719, 7.692], [6.487, 8.109, 1.774], [4.212, 0.306, 6.86], [10.334, 5.05, 9.853], [4.017, 6.767, 0.685], [2.039, 8.252, 10.05], [4.263, 8.616, 7.019], [0.788, 5.928, 2.576], [4.333, 10.307, 9.972], [3.482, 1.425, 9.303], [9.21, 10.964, 8.92], [4.578, 2.315, 0.913], [5.689, 10.699, 1.267], [4.883, 1.402, 3.656], [6.868, 3.319, 2.473], [7.05, 8.056, 6.832], [1.328, 6.429, 8.154], [4.624, 9.184, 4.23], [7.659, 6.201, 4.132], [7.665, 0.883, 3.188], [10.895, 7.636, 0.382], [7.245, 9.663, 4.137], [1.457, 8.679, 5.512], [5.862, 3.359, 5.829], [6.916, 5.422, 11.179], [1.45, 5.801, 10.904], [9.368, 9.624, 6.241], [10.324, 6.509, 4.934], [5.182, 7.528, 9.346], [7.066, 0.841, 5.754], [5.406, 6.373, 5.612]], "Ta": [[10.388, 9.113, 1.608], [4.986, 0.222, 8.607], [5.384, 7.108, 7.403]], "Y": [[3.38, 6.199, 9.871], [8.182, 7.012, 0.753], [5.477, 4.318, 1.093], [5.843, 10.027, 5.815], [8.694, 8.133, 4.635], [4.955, 3.705, 7.982], [1.965, 7.445, 1.173], [4.98, 8.686, 0.199], [11.209, 4.602, 0.795], [3.225, 1.608, 5.106], [10.951, 10.791, 7.429], [2.137, 8.538, 7.643], [10.573, 3.301, 8.589], [7.358, 4.906, 5.945], [2.821, 2.888, 10.848], [5.159, 7.093, 3.556], [8.899, 2.417, 2.113], [8.063, 5.024, 9.438], [10.871, 2.718, 5.093], [7.964, 1.458, 7.795], [8.512, 8.94, 8.308], [8.961, 0.083, 4.784], [0.961, 1.715, 2.298], [2.07, 10.434, 10.567], [2.643, 9.5, 3.66]], "Zr": [[2.462, 4.739, 3.221], [9.829, 0.794, 10.632], [9.426, 5.348, 3.377], [4.14, 0.642, 1.812], [11.165, 7.017, 9.656], [7.467, 10.284, 2.083], [1.934, 4.818, 7.062]]}}, "run_times": ["melt and quench on the learned potential PET-MAD-S 1.6 (with VASP's single points, to correct its pressure), 6 runs (100 to 103 atoms): 7,815 to 13,052 s each on 4 vCPUs (AMD EPYC).", "r²SCAN+rVV10 relaxation in VASP, 6 runs (100 to 103 atoms): 311 to 625 s each on 16 vCPUs (AMD EPYC, Intel Xeon).", "r²SCAN response to a field in VASP, 4 runs (100 to 103 atoms): 1,234 to 2,660 s each on 16 vCPUs (AMD EPYC, Intel Xeon).", "r²SCAN+rVV10 force constants in VASP, 4 runs (100 to 103 atoms): 588 to 962 s each on 16 vCPUs (AMD EPYC).", "r²SCAN+rVV10 elastic constants in VASP, 6 runs (100 to 103 atoms): 792 to 2,028 s each on 16 vCPUs (AMD EPYC, Intel Xeon).", "HSE06 levels in VASP, 4 runs (100 to 103 atoms): 292 to 420 s each on 16 vCPUs (AMD EPYC).", "r²SCAN optical spectrum in VASP, 4 runs (100 to 103 atoms): 579 to 1,170 s each on 16 vCPUs (AMD EPYC, Intel Xeon)."]}